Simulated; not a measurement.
{"formula": "ScTi2Ni2", "space_group": "P4/mbm", "property": "magnetic ground state among collinear orders", "method": {"name": "r²SCAN", "program": "dft", "known_error": "On metals with no moment on V to Ni or in an f shell in our tests, it told rightly whether a magnet has a net moment or is an antiferromagnet in 4 of 7, gave moments to 7 of 18 that have no magnetic order, and made weak magnets' moments several times too large. Its competing phases and elements may have used any of our builds. Put on one zero, their energies agreed within 0.13 meV per atom in nine of ten, but about one magnetic run in fifty ended in another state."}, "notes": ["The moments are spins alone, and a site's is that within a sphere whose radius is about 0.4 of its atom's shortest bond.", "The polarisation is averaged over about 0.1 eV."], "caution": "Some of these results are doubtful; see the notes after them.", "values": {"magnetic_order": "ferromagnetic", "kind_of_order_is_decided_in_this_method": false, "net_moment_μB_per_formula_unit": 0.56, "magnetisation_T": 0.086, "site_moments_μB": {"Sc": 0.16, "Ti": 0.06, "Ni": 0.06}, "spin_polarisation_at_fermi_level_percent": 16, "list_of_orders": [{"order": "parallel spins", "energy_meV_per_magnetic_atom": 0}, {"order": "spins opposed in half of the Sc–Sc pairs at 5.04 Å", "energy_meV_per_magnetic_atom": 2.3}, {"order": "no moments", "energy_meV_per_magnetic_atom": 6.5}]}, "structure": {"cell": {"a": 7.13, "c": 2.996}, "sites": [["Sc", "2a", 0, 0, 0], ["Ti", "4h", 0.1615, 0.6615, 0.5], ["Ni", "4g", 0.3733, 0.8733, 0]], "relaxed_in": "r²SCAN", "starting_structure": "a calculated one from the Alexandria database"}, "ground_state": {"method": "r²SCAN", "program": "dft", "energy_above_hull_meV_per_atom": 105}, "notes_on_the_results": {"notes": ["By their coarse meshes of k-points, the list's energies can be several meV off.", "The magnetic order is undecided, since the lowest states are too close to rank with confidence. One of them has opposed spins and no net moment, and the values are for another. DFT often gives a metal weak moments that the real one lacks, so this one's may not be real.", "No state is clearly lower than this one, of those found from ten collinear starts. The list's distances and energies, per Sc, are from rougher runs with fewer k-points, on the structure relaxed from parallel spins. With the full k-points, and relaxed only where that promised a gain, the best other state lies 2.6 meV per Sc higher. Most of the moment lies outside the spheres of the atoms that count as magnetic, so these energies aren't couplings between those atoms' spins. One rougher run, whose opposed spins are slight within the atomic spheres, ended 2.8 meV per Sc above parallel spins, and isn't counted among the other states."]}}